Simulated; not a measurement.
{"formula": "Cs2TcCl6", "space_group": "Fm-3m", "property": "band gap", "method": {"name": "HSE06, without phonons or spin–orbit coupling", "program": "dft", "known_error": "In our one test on a magnet of a 4d or 5d metal HSE06's gap was about 2 eV wider than the measured one, and in 44 magnetic insulators of 3d metals it missed by 0.7 eV on average."}, "notes": ["Whether the gap is direct is judged in the zone of the magnetic cell, which is twice as large as the crystal's primitive cell and folds its bands.", "Excitations within a partly filled d shell can absorb light far below this gap.", "The remaining notes are on the crystal's structure and ground state.", "r²SCAN+rVV10 can choose the wrong magnetic order, or give one to a crystal that really has none."], "structure": {"cell": {"a": 10.16}, "sites": [["Cs", "8c", 0.25, 0.25, 0.25], ["Tc", "4a", 0, 0, 0], ["Cl", "24e", 0.2331, 0, 0]], "relaxed_in": "r²SCAN+rVV10", "starting_structure": "a calculated one from the Materials Project"}, "values": {"band_gap_eV": 3.26, "gap_type": "indirect", "least_direct_gap_eV": 3.35}, "ground_state": {"method": "r²SCAN+rVV10", "program": "dft", "energy_above_hull_meV_per_atom": 0, "band_gap_eV": 2.06, "magnetic_order": "antiferromagnetic"}, "run_times": {"this_property": ["HSE06 single point with band energies (18 atoms, 18 k-points, bands at 5 k-points, spin-polarised): 21 s on 16 vCPUs (AMD EPYC)."]}}